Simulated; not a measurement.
{"formula": "SiTeS", "space_group": "P2_1/c", "property": "electric field gradients and quadrupole couplings", "method": {"name": "r²SCAN+rVV10", "program": "dft", "known_error": "In our tests on 74 crystals, 83 quadrupole couplings of various elements lay typically 10% from the measured ones, and within 25% four times in five, though small ones can be far off."}, "notes": ["The gradients are for atoms at rest. Vzz is the tensor's principal value of largest size. A coupling is the size of eQVzz/h, for the isotope's tabulated quadrupole moment Q (Stone, IAEA, INDC(NDS)-0833, 2021).", "Spin–orbit coupling is left out, which can move the gradients at and beside Te. In our tests it moved some heavy elements' by next to nothing, and Bi's in Bi₂Se₃ by over half.", "The remaining notes are on the crystal's structure and ground state.", "The gap in r²SCAN+rVV10 is typically 20 to 30% too narrow, by our tests."], "caution": "Some of these results are doubtful; see the notes after them.", "structure": {"cell": {"a": 7.453, "b": 7.689, "c": 6.668, "beta": 113.81}, "sites": [["Si", "4e", 0.1302, 0.1245, 0.1345], ["Te", "4e", 0.2852, 0.1142, 0.5475], ["S", "4e", 0.1845, 0.6217, 0.5176]], "relaxed_in": "r²SCAN+rVV10", "starting_structure": "a calculated one, made by putting other elements into a structure from the Materials Project or the Crystallography Open Database and relaxing it with the learned potential PET-OMat"}, "values": {"sites": {"Si": {"Vzz_1e21_V_per_m2": -0.68, "asymmetry": 0.83}, "Te": {"Vzz_1e21_V_per_m2": -56.8, "asymmetry": 0.49}, "S": {"Vzz_1e21_V_per_m2": -12.9, "asymmetry": 0.7, "Vzz_axis": "at 89° to its shortest bond (to Si)", "isotope": "33S", "quadrupole_coupling_size_MHz": 21.7, "highest_NQR_line_MHz": 11.7}}}, "ground_state": {"method": "r²SCAN+rVV10", "program": "dft", "energy_above_hull_meV_per_atom": 28, "magnetic_order": "none"}, "notes_on_the_results": {"notes": ["By Löwdin's projections, S's p orbital along the axis of Vzz holds 1.76 electrons, and the two across it 1.38 each on average. These counts move charge from anions to cations, so they compare only between sites with like neighbours, and to about 0.03 electron. They can explain a change of tens of percent in a gradient, but no smaller one.", "Where the asymmetry is near 1, Vzz's sign and axis say little.", "The remaining notes are on the crystal's structure and ground state.", "The crystal's relaxation moved far from the starting structure."]}, "run_times": {"this_property": ["r²SCAN+rVV10 single point with electric field gradients (12 atoms, 120 k-points): 6 s on 16 vCPUs (Intel Xeon).", "r²SCAN+rVV10 single point (12 atoms, 120 k-points): 12 s on 16 vCPUs (Intel Xeon).", "Together these used 4.8 vCPU-minutes."]}}